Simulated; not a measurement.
{"material": "amorphous SiO₂/largely crystalline HfO₂ with an oxide layer of 75% Y and 25% Ge", "family": "dipole layers between amorphous silica and largely crystalline hafnia", "design": {"dopant": "Y", "codopant": "Ge", "share": 25}, "added_cations_1e14_per_cm2": {"Ge": 1.81, "Y": 5.44}, "method": "Learned potentials made this structure. NEP89 quenched the two films, and PET-MAD relaxed them, and then, with every mass set to 25 u, melted the middle of the stack at 5000 K, held it at 3200 K for 4.5 ps, cooled it to 1400 K in 9 ps and then to 100 K, and relaxed it. r²SCAN at 500 eV (PAW, Γ point, dipole correction) then relaxed it for up to 12 steps, towards 0.12 eV/Å. Atoms tagged 0 stayed where the potentials put them, and those tagged 2 moved as one body. The undoped stacks' and crystalline oxides' values were calculated beforehand in the DFT code, with the same PAW files. A threshold shift is the vacuum step of a blank, which is the same stack with a layer of HfO₂, less this stack's.", "check_against_measurements": "This method missed its check: for six elements, differences between mean shifts were 0.32 V off, where 0.25 was allowed and predicting no change gives 0.44. That supports a large change's direction, and not its size. The other quantities are unchecked. No measured shift was compared for Ge. Measured with Y alone, in other stacks: −0.14 V for 0.1 nm of its oxide, and −0.22 V for 0.7 nm (Zheng et al., IEEE Transactions on Electron Devices, 2022).", "limits": "There is no silicon channel, gate metal or fixed charge, and the layer was put at the interface by hand. The potentials have no explicit long-range electrostatics. PET-MAD's energies favour large dipoles more than r²SCAN's do, so it probably exaggerates differences between layers. The slab's free faces can set its gap. The melt's height is fixed by an assumed volume for each oxide, which the added thickness mostly repeats.", "note": "This is one small glass. Its step scatters from glass to glass by 0.6 to 1.2 V, depending on the layer, so only the mean of many is a prediction. A state's shares are as the DFT code divides it among the atoms, and another division would give other shares.", "zero_of_the_shifts": "The blank only adds HfO₂ to HfO₂, which should shift nothing, yet its vacuum step lies 0.26 ± 0.05 V from that of the stack with no layer, for an unknown cause. So the zero of these shifts is unsure by about that much, and those from the blank were mostly more negative than the measured ones.", "threshold_shift_of_all_cells_V": {"mean": -0.322, "standard_error": 0.075, "cells": 128, "mean_from_the_stack_with_no_layer": -0.057}, "r2SCAN": {"vacuum_step_hafnia_less_silica_eV": -2.321, "slab_gap_eV": 3.682, "highest_filled_state_shares": {"Si": 0.01, "O": 0.95, "Hf": 0.01, "Y": 0.02, "Ge": 0.0}, "lowest_empty_state_shares": {"Si": 0.0, "O": 0.39, "Hf": 0.56, "Y": 0.0, "Ge": 0.05}, "threshold_shift_V": 0.388, "largest_force_left_eV_per_angstrom": 0.117, "dopants": {"Ge": {"effective_coordination_number": 3.97, "oxygen_bond_angstrom": 1.775, "share_of_its_oxygens_on_Si": 0.12, "share_of_its_oxygens_on_Hf": 0.75}, "Y": {"effective_coordination_number": 5.31, "oxygen_bond_angstrom": 2.267, "share_of_its_oxygens_on_Si": 0.31, "share_of_its_oxygens_on_Hf": 0.76}}, "Si_O_Si_bridges": 43, "oxygens_on_one_Si": 10, "O_O_bonds": 0}, "structure_from_the_learned_potentials": {"cell_angstrom": [10.5, 10.5, 29.0], "elements": "Si O O O O Si Si O O O Si O Si O O Si Si O Si Si O O O O O O O Si O O Si O O O O O O O Si O Si Si O O Si O Si O O O O Si O O O O Si O O O Si O O Si O O Si O O Si Si Si O Hf Hf O O O O O O O O Hf O Hf O O O O O Hf O Hf O Hf O O O O O Hf Hf O O Hf Hf O O O O O Hf Hf O O O O Hf Hf O O O O Hf Hf O O O O Hf Hf O O Hf Hf O Hf Hf O O O Hf O O O O O O O O Y Y O Ge Ge O Y Y O O Y O O Y", "tags": "000001011011011100101010101100101100001101100101011011011110000110100100221222121111112221212121122121112212111222111122122112111222222112212211111111111111111111111", "positions_angstrom": [[2.89, 8.423, 5.69], [7.888, 6.806, 6.038], [8.286, 2.009, 7.016], [9.665, 8.575, 5.542], [4.387, 8.602, 5.114], [0.458, 3.404, 13.991], [6.776, 9.222, 8.571], [6.069, 5.226, 12.373], [10.276, 4.581, 18.651], [8.072, 8.752, 7.707], [0.628, 8.319, 10.672], [10.379, 5.11, 10.36], [1.938, 3.24, 6.757], [7.372, 0.14, 9.1], [8.483, 5.854, 16.26], [9.239, 6.086, 9.755], [1.843, 8.073, 8.231], [3.144, 2.26, 6.277], [7.33, 6.158, 12.168], [1.388, 6.0, 6.231], [6.427, 2.087, 10.426], [4.971, 0.527, 5.524], [1.311, 9.492, 13.088], [1.742, 9.541, 5.332], [7.36, 1.458, 15.426], [8.966, 5.626, 8.226], [7.952, 5.899, 10.681], [8.386, 5.119, 14.784], [0.643, 9.047, 7.69], [0.4, 2.81, 6.452], [0.046, 1.015, 10.108], [2.182, 4.626, 5.994], [4.667, 8.792, 12.05], [9.656, 4.026, 14.872], [7.006, 9.18, 5.279], [5.868, 2.868, 5.969], [1.496, 6.551, 7.763], [10.315, 5.756, 5.934], [5.769, 1.238, 15.33], [6.242, 8.432, 9.866], [8.16, 8.385, 6.113], [7.5, 0.855, 10.538], [9.064, 1.345, 10.778], [10.125, 0.452, 6.062], [8.85, 5.644, 6.603], [4.061, 3.024, 9.879], [0.329, 9.528, 6.152], [2.019, 8.216, 9.804], [4.987, 1.571, 8.028], [1.377, 2.005, 10.435], [1.138, 7.008, 11.777], [9.874, 1.693, 7.034], [0.319, 9.943, 10.582], [6.954, 10.287, 11.636], [2.157, 7.042, 5.254], [8.474, 5.869, 13.362], [6.159, 8.838, 11.493], [2.293, 4.54, 10.844], [9.846, 7.611, 9.959], [5.635, 9.435, 7.444], [4.702, 1.822, 6.436], [6.578, 3.609, 8.33], [3.113, 8.473, 7.307], [1.011, 5.327, 11.478], [0.256, 1.848, 13.572], [1.97, 3.516, 8.342], [2.42, 3.213, 9.872], [10.328, 1.296, 8.518], [8.047, 4.34, 6.138], [5.512, 2.614, 9.186], [7.188, 3.207, 6.86], [5.518, 9.542, 5.831], [3.444, 2.127, 22.058], [10.443, 0.657, 23.451], [1.627, 9.271, 16.618], [6.94, 2.126, 22.063], [5.189, 4.614, 23.828], [5.195, 7.055, 23.879], [5.098, 8.294, 20.272], [5.196, 9.864, 23.824], [1.302, 0.944, 20.037], [6.948, 8.767, 17.752], [8.626, 8.865, 20.09], [3.245, 0.289, 19.713], [0.961, 6.321, 16.344], [10.45, 2.43, 19.284], [10.441, 4.654, 21.871], [10.438, 7.378, 22.066], [10.449, 9.906, 21.867], [6.883, 3.608, 18.076], [1.696, 9.861, 23.822], [5.03, 8.845, 16.732], [3.441, 4.655, 21.872], [3.362, 7.395, 19.617], [10.442, 2.129, 22.065], [7.283, 4.658, 19.791], [1.94, 8.856, 20.197], [3.442, 7.376, 22.068], [8.69, 4.614, 23.826], [10.344, 2.448, 17.259], [6.946, 7.374, 22.06], [3.231, 4.146, 19.51], [0.432, 4.515, 16.736], [1.723, 6.095, 20.046], [1.696, 1.802, 23.874], [3.444, 0.656, 23.449], [5.678, 2.042, 18.689], [8.688, 7.058, 23.886], [0.041, 8.708, 17.963], [5.096, 1.712, 16.794], [8.754, 3.25, 20.246], [3.448, 9.9, 21.868], [6.942, 5.908, 23.455], [8.69, 3.244, 22.353], [5.329, 3.646, 20.153], [3.072, 7.994, 17.774], [3.102, 8.442, 15.414], [7.174, 0.801, 18.486], [6.941, 0.659, 23.454], [8.691, 8.494, 22.35], [5.228, 0.799, 20.302], [1.689, 4.61, 23.827], [8.696, 9.867, 23.819], [4.126, 5.75, 18.813], [6.261, 5.175, 16.785], [1.691, 8.492, 22.35], [3.551, 2.215, 18.844], [9.53, 0.71, 18.947], [2.227, 4.118, 17.645], [5.19, 1.807, 23.881], [5.191, 3.246, 22.353], [5.195, 8.492, 22.352], [1.686, 7.053, 23.88], [6.942, 9.904, 21.87], [10.437, 5.906, 23.456], [6.546, 9.743, 19.591], [1.463, 3.507, 20.299], [1.693, 3.244, 22.351], [3.439, 5.906, 23.458], [8.985, 6.126, 20.102], [8.69, 1.807, 23.88], [6.943, 4.652, 21.872], [0.043, 9.744, 19.718], [4.542, 4.369, 16.16], [1.591, 3.55, 15.149], [3.437, 5.985, 13.993], [2.198, 0.528, 15.291], [5.479, 10.117, 15.331], [5.384, 6.922, 16.303], [6.907, 4.468, 14.953], [2.274, 0.135, 17.818], [2.976, 2.208, 16.487], [8.836, 0.832, 16.784], [0.659, 4.481, 12.816], [0.109, 5.433, 20.175], [0.87, 0.26, 14.172], [7.074, 7.752, 12.282], [3.057, 8.024, 13.221], [8.624, 7.409, 18.132], [10.364, 10.095, 15.538], [4.849, 2.12, 14.329], [4.877, 4.286, 13.839], [6.898, 6.115, 18.552], [4.702, 9.956, 18.392], [3.166, 6.161, 16.186]]}, "structure_after_r2SCAN": {"cell_angstrom": [10.5, 10.5, 29.0], "elements": "Si O O O O Si Si O O O Si O Si O O Si Si O Si Si O O O O O O O Si O O Si O O O O O O O Si O Si Si O O Si O Si O O O O Si O O O O Si O O O Si O O Si O O Si O O Si Si Si O Hf Hf O O O O O O O O Hf O Hf O O O O O Hf O Hf O Hf O O O O O Hf Hf O O Hf Hf O O O O O Hf Hf O O O O Hf Hf O O O O Hf Hf O O O O Hf Hf O O Hf Hf O Hf Hf O O O Hf O O O O O O O O Y Y O Ge Ge O Y Y O O Y O O Y", "tags": "000001011011011100101010101100101100001101100101011011011110000110100100221222121111112221212121122121112212111222111122122112111222222112212211111111111111111111111", "positions_angstrom": [[2.89, 8.423, 5.69], [7.888, 6.806, 6.038], [8.286, 2.009, 7.016], [9.665, 8.575, 5.542], [4.387, 8.602, 5.114], [0.443, 3.465, 13.879], [6.776, 9.222, 8.571], [6.03, 5.364, 12.269], [10.252, 4.716, 18.463], [8.072, 8.752, 7.707], [0.612, 8.372, 10.649], [10.363, 5.159, 10.333], [1.938, 3.24, 6.757], [7.373, 0.152, 9.092], [8.515, 5.93, 16.104], [9.237, 6.141, 9.722], [1.843, 8.073, 8.231], [3.144, 2.26, 6.277], [7.323, 6.252, 12.086], [1.388, 6.0, 6.231], [6.422, 2.104, 10.413], [4.971, 0.527, 5.524], [1.316, 9.542, 13.006], [1.742, 9.541, 5.332], [7.36, 1.594, 15.266], [8.966, 5.626, 8.226], [7.918, 5.995, 10.602], [8.382, 5.18, 14.643], [0.643, 9.047, 7.69], [0.4, 2.81, 6.452], [0.049, 1.059, 10.101], [2.182, 4.626, 5.994], [4.696, 8.9, 12.018], [9.631, 4.072, 14.745], [7.006, 9.18, 5.279], [5.868, 2.868, 5.969], [1.496, 6.551, 7.763], [10.315, 5.756, 5.934], [5.77, 1.364, 15.149], [6.254, 8.458, 9.88], [8.16, 8.385, 6.113], [7.516, 0.894, 10.514], [9.068, 1.402, 10.761], [10.125, 0.452, 6.062], [8.85, 5.644, 6.603], [4.064, 3.049, 9.872], [0.329, 9.528, 6.152], [2.015, 8.26, 9.798], [4.987, 1.571, 8.028], [1.382, 2.043, 10.44], [1.116, 7.063, 11.73], [9.874, 1.693, 7.034], [0.311, 9.991, 10.571], [6.995, 10.342, 11.632], [2.157, 7.042, 5.254], [8.495, 5.916, 13.226], [6.193, 8.914, 11.484], [2.298, 4.602, 10.792], [9.845, 7.662, 9.918], [5.635, 9.435, 7.444], [4.702, 1.822, 6.436], [6.578, 3.609, 8.33], [3.113, 8.473, 7.307], [1.015, 5.396, 11.416], [0.244, 1.92, 13.438], [1.97, 3.516, 8.342], [2.424, 3.24, 9.864], [10.328, 1.296, 8.518], [8.047, 4.34, 6.138], [5.509, 2.626, 9.175], [7.188, 3.207, 6.86], [5.518, 9.542, 5.831], [3.41, 2.288, 21.87], [10.409, 0.818, 23.263], [1.614, 9.379, 16.466], [6.905, 2.287, 21.875], [5.154, 4.775, 23.64], [5.16, 7.216, 23.691], [5.056, 8.462, 20.087], [5.161, 10.024, 23.636], [1.283, 1.102, 19.881], [6.934, 8.903, 17.575], [8.597, 9.019, 19.905], [3.225, 0.434, 19.534], [0.948, 6.471, 16.176], [10.438, 2.571, 19.111], [10.406, 4.816, 21.683], [10.404, 7.539, 21.878], [10.415, 10.067, 21.679], [6.868, 3.747, 17.909], [1.662, 10.022, 23.634], [5.019, 8.984, 16.534], [3.407, 4.816, 21.684], [3.324, 7.536, 19.453], [10.407, 2.29, 21.877], [7.259, 4.808, 19.61], [1.905, 9.0, 20.027], [3.408, 7.537, 21.88], [8.655, 4.775, 23.638], [10.374, 2.568, 17.096], [6.912, 7.535, 21.872], [3.204, 4.291, 19.314], [0.4, 4.673, 16.559], [1.691, 6.248, 19.865], [1.662, 1.963, 23.686], [3.41, 0.817, 23.261], [5.659, 2.178, 18.494], [8.654, 7.22, 23.698], [0.001, 8.856, 17.79], [5.078, 1.832, 16.602], [8.73, 3.413, 20.066], [3.414, 10.062, 21.68], [6.908, 6.069, 23.267], [8.656, 3.405, 22.165], [5.304, 3.78, 19.977], [3.03, 8.117, 17.621], [3.148, 8.582, 15.286], [7.15, 0.936, 18.295], [6.907, 0.82, 23.266], [8.657, 8.655, 22.163], [5.209, 0.934, 20.105], [1.655, 4.772, 23.639], [8.662, 10.028, 23.631], [4.124, 5.9, 18.677], [6.25, 5.299, 16.616], [1.657, 8.653, 22.162], [3.523, 2.357, 18.648], [9.498, 0.871, 18.79], [2.218, 4.306, 17.467], [5.155, 1.968, 23.693], [5.157, 3.407, 22.165], [5.161, 8.653, 22.164], [1.651, 7.214, 23.692], [6.908, 10.065, 21.682], [10.403, 6.068, 23.268], [6.526, 9.881, 19.398], [1.432, 3.682, 20.116], [1.658, 3.405, 22.163], [3.405, 6.067, 23.27], [8.976, 6.279, 19.916], [8.656, 1.968, 23.692], [6.909, 4.813, 21.684], [0.018, 9.902, 19.531], [4.53, 4.478, 16.029], [1.574, 3.64, 15.023], [3.402, 6.089, 13.889], [2.178, 0.636, 15.156], [5.505, 10.242, 15.135], [5.375, 7.044, 16.158], [6.89, 4.57, 14.801], [2.208, 0.24, 17.685], [2.952, 2.34, 16.334], [8.838, 0.958, 16.611], [0.658, 4.555, 12.74], [0.087, 5.562, 19.986], [0.857, 0.341, 14.036], [7.098, 7.837, 12.287], [3.077, 8.115, 13.115], [8.609, 7.558, 17.946], [10.335, 10.212, 15.388], [4.857, 2.24, 14.145], [4.829, 4.397, 13.686], [6.896, 6.254, 18.366], [4.67, 10.108, 18.182], [3.163, 6.272, 16.07]]}, "run_times": ["melt and quench of 2 cells with the learned potential PET-MAD, 64 runs (165 atoms): 2,286 to 6,324 s each on 4 vCPUs (AMD EPYC, Intel Xeon).", "r²SCAN relaxation, 128 runs (165 atoms): 93 to 1,275 s each on 16 vCPUs (AMD EPYC, Intel Xeon).", "HSE06 single point, 4 runs (165 atoms): 415 to 929 s each on 16 vCPUs (AMD EPYC, Intel Xeon)."]}